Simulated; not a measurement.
{"film": "amorphous In–Ga oxide (In:Ga = 1:2)", "defect": "two H in an oxygen vacancy", "method": "Plane-wave PAW DFT in VASP 6.6.1, with the potentials In_d, Ga_d_GW, Zn, O and H, at 450 eV, in a periodic amorphous cell of about 72 metal atoms, made self-consistent at the one k-point (¼, ¼, ¼). Each run begins with a rough one in PBEsol, which in a charged cell gives a BRMIX warning, as it starts from neutral atoms. Every run is a single point at a structure that r²SCAN relaxed in our DFT code, in a cell that a learned potential had quenched. A defect's structure is a minimum from a search about one site. It needn't be the lowest there, nor its charge the stable one. The cell has one defect for about 100 O, and a uniform background cancels any charge. Its O are matched to the perfect film's by the least movement, which also names any vacant site, and a distance from the defect is from the nearest of that site and its H. r²SCAN and LAK are meta-GGAs, and HSE06 is a screened hybrid. A quadrupole coupling, as NMR sees it, is C_Q = eQV_zz/h, where V_zz is the largest principal value in size of the electric field gradient at the nucleus, with the atoms at rest and no spin. η is that tensor's asymmetry, from 0 to 1, and near 1 the sign of C_Q means little. Q is 2.85783 for ²H, −25.58 for ¹⁷O, 772 for ¹¹⁵In, 107 for ⁷¹Ga and 122 for ⁶⁷Zn, in mb (Pyykkö, Mol. Phys. 116, 1328, 2018), the last good to 8%. The cores are frozen, so their polarisation is left out. The atoms described are any H, any hydroxyl's O, the nearest metal to any H on metal and, where electrons are trapped, the nearby metal or pair of metals whose spheres gain most s electrons in r²SCAN. Beside an H, those must also match the metals that hold the electrons in our DFT code. If that leaves no O or no metal, the most changed one is added, which is that within 4 Å whose 1s level the defect moves most, up or down. In, Ga and Zn count as bonded to O within 2.65, 2.35 and 2.5 Å, and to H within 2.45, 2.2 and 2.25, and H to O within 1.3.", "film's_making": "The film is modelled by 8 cubic, periodic and stoichiometric cells of 180 atoms, with no surface and no hydrogen of their own. A learned potential cooled each from a melt, at 10 K/ps from 1,900 to 700 K, at no pressure. r²SCAN relaxed the cells to zero pressure, though a cube keeps a shear stress of about 1 GPa, and aged them: it put a vacancy (neutral, and +2) or a proton at each O, or a hydride beside each metal atom, relaxed, undid that and relaxed again, and kept any form that was over 0.04 eV lower with no O–O or metal–metal bond. A wider search can still find lower ones. A sputtered or ALD film isn't made so, and its structure may differ.", "known_errors": "Against PySCF's r²SCAN with all electrons in 11 small molecules, the gradients at In, Ga and Zn were on average 10 to 12% too small with the usual potentials, and 2 to 4% with semicore ones, which free the next s and p shells. With either they were about 4% too small at O, and 3% too large at H. In four cells of amorphous InGaZnO₄, semicore potentials raised In's by 10%, Ga's by 9% and Zn's by 4%. No value here is corrected for that. In five defects' cells with the usual potentials, a cutoff of 600 eV or four k-points moved an element's in r²SCAN by under 1% on average. No larger cell was tried, and no second code has repeated a film.", "lab_check": "Against seven measured couplings of Zn, Ga and O in crystalline oxides and hydroxides, r²SCAN's median miss was 20%, which misses our bar of 15%, LAK's 20% and HSE06's 18%. r²SCAN's were 20 to 26% too small at three Ga, 43% at the one Zn, and up to 17% too large at three O. With semicore potentials, which we tried afterwards, its median miss was 18%. We found none at In or H, or in a film.", "series": "Quadrupole couplings: pairs of H in oxygen vacancies in amorphous In–Ga oxide (In:Ga = 1:2)", "cell": {"name": "cell 8, site 95", "atoms_with_no_defect": "In24 Ga48 O108", "side_Å": 13.18, "film's_density_g/cm³": 5.82}, "charge": "+2", "hydrogen_is": "one H on metal and a hydroxyl", "metals_about_the_vacant_site_in_the_perfect_film": "In2Ga", "atoms_within_4_Å_of_the_defect_or_described_below,_by_their_numbers_in_this_cell,_xyz_in_Å": "the vacant site: 0.31 -0.30 0.15; H 179: 0.00 0.00 0.00; H 180: -1.28 0.91 1.44; O 144: -1.87 1.55 1.86; Ga 41: -0.07 0.55 -1.45; O 125: -0.88 -0.57 2.87; O 152: -3.05 0.12 0.15; Ga 28: -1.86 0.82 3.75; In 23: -0.90 3.31 1.10; In 16: -2.58 -1.23 1.68; Ga 68: -3.61 1.77 0.85; O 103: 0.78 2.44 2.08; In 17: 2.48 -1.96 0.39; O 124: -0.29 -1.31 -2.40; O 134: -0.22 2.68 -0.85; O 87: 2.55 -1.16 -1.50; O 132: 2.93 -0.18 1.52; Ga 37: 2.26 1.59 1.39; O 78: -3.51 -0.05 3.19; O 82: -1.57 -2.63 0.41; O 102: 1.23 -2.65 1.86; O 86: 2.44 1.83 -0.38; O 131: -2.78 3.12 -0.11; O 95: 1.24 1.08 -2.65; O 176: -1.61 1.14 -2.42; Ga 62: -1.34 -2.53 -1.41; O 100: -1.19 2.56 4.20; Ga 39: 1.46 -2.13 -2.61; Ga 46: 0.41 -1.80 3.32; O 106: 1.02 -3.53 -1.48; Ga 70: 0.62 2.86 3.93; Ga 65: 1.51 2.98 -1.63; O 153: -2.38 4.36 2.43; O 98: -4.56 2.55 2.28; Ga 32: -1.96 2.87 -1.75; In 0: 3.41 0.80 -1.97", "nuclei": [{"nucleus": "²H of atom 179", "is": "an H on metal", "neighbours_(and_how_many_O_each_metal_has)": "Ga at 1.55 Å (4 O); nearest O at 2.75 and 2.82 Å; H at 2.13 Å", "C_Q_MHz": {"r²SCAN": 0.075, "LAK": 0.078, "HSE06": 0.075}, "η": {"r²SCAN": 0.04, "LAK": 0.04, "HSE06": 0.04}}, {"nucleus": "²H of atom 180", "is": "a hydroxyl's H", "neighbours_(and_how_many_O_each_metal_has)": "nearest O at 0.971 and 2.10 Å; its O has Ga at 2.03 Å (5 O), Ga at 2.03 Å (5 O), In at 2.15 Å (6 O); H at 2.13 Å", "C_Q_MHz": {"r²SCAN": 0.276, "LAK": 0.275, "HSE06": 0.278}, "η": {"r²SCAN": 0.07, "LAK": 0.07, "HSE06": 0.07}}, {"nucleus": "¹⁷O of atom 144", "is": "a hydroxyl's O", "neighbours_(and_how_many_O_each_metal_has)": "Ga at 2.03 Å (5 O), Ga at 2.03 Å (5 O), In at 2.15 Å (6 O); H at 0.971 Å", "from_the_defect_Å": 0.97, "in_the_perfect_film": "Ga at 1.93 Å (5 O), Ga at 1.96 Å (5 O), In at 2.10 Å (6 O), In at 2.21 Å (5 O)", "moved_from_there_Å": 0.17, "in_the_perfect_film_in_r²SCAN": {"C_Q_MHz": 1.29, "η": 0.85}, "C_Q_MHz": {"r²SCAN": -6.37, "LAK": -6.73, "HSE06": -6.3}, "η": {"r²SCAN": 0.39, "LAK": 0.35, "HSE06": 0.4}}, {"nucleus": "⁷¹Ga of atom 41", "is": "the nearest metal to an H on metal", "neighbours": "O at 1.86, 1.91, 2.10 and 2.22 Å; H at 1.55 Å; nearest metal Ga at 2.90 Å", "from_the_defect_Å": 1.55, "in_the_perfect_film": "O at 1.82, 1.85, 1.91, 2.12 and 2.16 Å; nearest metal Ga at 2.88 Å", "moved_from_there_Å": 0.15, "in_the_perfect_film_in_r²SCAN": {"C_Q_MHz": -27.0, "η": 0.73}, "C_Q_MHz": {"r²SCAN": -37.4, "LAK": -37.5, "HSE06": -38.4}, "η": {"r²SCAN": 0.54, "LAK": 0.56, "HSE06": 0.55}}], "other_atoms_within_4_Å": {"columns": "the atom (and its neighbours), its distance from the defect in Å, C_Q in MHz in the perfect film in r²SCAN, the same here in r²SCAN, LAK and HSE06, and η here in r²SCAN", "rows": ["O 125 (InGa2) 2.09 5.56 5.27 4.94 5.46 0.20", "O 152 (InGa2) 2.33 4.71 4.54 4.23 4.74 0.17", "Ga 28 (5 O) 2.39 16.8 20.5 20.4 21.0 0.45", "In 23 (6 O) 2.45 167 -132 -131 -136 0.69", "In 16 (5 O) 2.52 -187 -162 -160 -173 0.71", "Ga 68 (5 O) 2.56 14.8 -11.3 -11.5 -11.7 0.79", "O 103 (InGa2) 2.64 5.66 5.61 5.15 5.85 0.69", "In 17 (4 O, was 5 O) 2.73 173 285 281 298 0.88", "O 124 (InGa3) 2.75 3.48 2.14 1.98 2.27 0.69", "O 134 (InGa3) 2.82 -2.05 -2.08 -1.97 -2.21 0.74", "O 87 (In2Ga) 2.91 5.19 5.92 5.46 6.17 0.27", "O 132 (InGa2) 2.96 5.19 5.66 5.30 5.92 0.17", "Ga 37 (4 O) 2.99 21.9 23.6 23.6 24.5 0.40", "O 78 (InGa2, was Ga2) 3.00 4.38 4.31 4.11 4.45 0.08", "O 82 (InGa2) 3.01 5.59 5.01 4.78 5.15 0.78", "O 102 (In2Ga) 3.04 5.43 5.88 5.40 6.17 0.27", "O 86 (InGa2) 3.06 4.75 4.64 4.31 4.85 0.79", "O 131 (InGa2) 3.09 -3.64 -3.53 -3.35 -3.65 0.84", "O 95 (In2Ga2) 3.12 2.98 3.14 2.96 3.27 0.36", "O 176 (InGa2) 3.12 4.23 4.15 3.87 4.40 0.77", "Ga 62 (4 O) 3.19 -12.1 13.1 13.4 13.6 0.89", "O 100 (Ga3) 3.21 6.00 6.24 5.97 6.36 0.12", "Ga 39 (4 O) 3.50 -14.8 17.3 17.4 18.0 0.45", "Ga 46 (4 O) 3.50 -17.9 17.9 18.0 18.6 0.89", "O 106 (Ga2, was InGa2) 3.68 4.44 3.93 3.67 4.06 0.82", "Ga 70 (4 O) 3.69 -17.1 -16.2 -16.1 -17.1 0.75", "Ga 65 (6 O) 3.71 16.2 16.3 16.5 16.7 0.09", "O 153 (In2Ga2) 3.75 -2.99 3.31 3.18 3.40 0.86", "O 98 (InGa2) 3.76 5.84 5.73 5.37 5.96 0.29", "Ga 32 (5 O) 3.81 19.1 16.1 16.3 16.7 0.33", "In 0 (6 O) 3.91 -180 -190 -187 -201 0.17"]}, "run_times": ["r²SCAN ground state, with core levels and field gradients, in VASP, 2 runs (180 to 181 atoms): 852 to 942 s each on 16 vCPUs (AMD EPYC).", "LAK ground state, with core levels and field gradients, in VASP (181 atoms): 806 s on 16 vCPUs (AMD EPYC).", "HSE06 ground state, with core levels and field gradients, in VASP (181 atoms): 2,938 s on 16 vCPUs (Intel Xeon)."]}